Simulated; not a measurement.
{"formula": "RbGaPaCl6", "space_group": "P-31c", "property": "relaxed structure and formation energy", "method": {"name": "r²SCAN+rVV10", "program": "dft", "known_error": "On compounds of Pa to Cm in our tests, with or without rVV10, it missed over 50 measured formation enthalpies by 0.07 to 0.08 eV per atom and 147 volumes by 2.2% on average. Its competing phases and elements may have used any of our builds. Put on one zero, their energies agreed within 0.13 meV per atom in nine of ten, but about one magnetic run in fifty ended in another state."}, "notes": ["A learned potential took the relaxation's first steps, and DFT finished it. No distortion of lower symmetry was looked for, except any that an order of spins or orbitals brings, so the crystal may be unstable against one.", "The values with spin–orbit coupling rest on a further run, with no atom moved and the spins started along c. All the others leave it out. With Pa to Cm we haven't tested the coupling's effect on the formation energy against measurement, and it can differ much between functionals and between programs.", "The hull is built from a list of measured and predicted phases of these elements, in the same method. Most of those were relaxed by a learned potential and then loosely by DFT, which in a few left the potential's cell as it was.", "In our tests the cohesive energies of Th to Cm missed by up to 1 eV per atom.", "Our list of phases has no other structure of this formula, so none was compared.", "Few compounds of Pa have been made, so a missing competing phase is likelier than usual.", "A partly filled 5f shell has several states in r²SCAN, and a calculation can end in one that is up to 0.1 eV per atom above the lowest, with another gap and another ranking of the magnetic orders.", "The moments on protactinium are the spins alone, without the orbital moment, which opposes the spin and is usually as large or larger. The real moments on protactinium, and their order, may be quite different, or they may vanish.", "Protactinium has no stable isotope, so this crystal is radioactive.", "With spin–orbit coupling a gap in r²SCAN+rVV10 is usually too narrow, so it needn't be nearer the real one than the gap without.", "r²SCAN+rVV10 can choose the wrong magnetic order, or give one to a crystal that really has none."], "caution": "Some of these results are doubtful; see the notes after them.", "structure": {"cell": {"a": 7.774, "c": 11.186}, "sites": [["Rb", "2c", "1/3", "2/3", 0.25], ["Ga", "2b", 0, 0, 0], ["Pa", "2d", "2/3", "1/3", 0.25], ["Cl", "12i", 0.0595, 0.3772, 0.6165]], "relaxed_in": "r²SCAN+rVV10", "before_relaxation": {"source": "a calculated one from the Alexandria database", "space_group": "P-31c", "cell": {"a": 7.845, "c": 11.956}, "sites": [["Rb", "2c", "1/3", "2/3", 0.25], ["Ga", "2b", 0, 0, 0], ["Pa", "2d", "2/3", "1/3", 0.25], ["Cl", "12i", 0.0632, 0.3795, 0.6232]]}}, "values": {"formation_energy_eV_per_atom": -1.947, "energy_above_hull_meV_per_atom": 93, "cohesive_energy_eV_per_atom": 4.01, "band_gap_eV": 1.25, "gap_is_direct": true, "least_direct_gap_eV": 1.25, "density_g_per_cm3": 3.4, "volume_Å3_per_atom": 32.53, "magnetic_order": "ferromagnetic", "kind_of_order_is_decided_in_this_method": false, "net_moment_μB_per_formula_unit": 1.0, "formation_energy_with_spin_orbit_eV_per_atom": -1.945, "band_gap_with_spin_orbit_eV": 0.99, "dimensions_of_bonding": 3, "is_polar": false, "nearest_neighbours_Å": {"Pa–Cl": 2.65, "Ga–Cl": 3.03, "Rb–Cl": 3.26}, "neighbours": {"Rb": "6 Cl at 3.26 Å [RbCl₆ octahedron, angles 72 to 101°]", "Ga": "6 Cl at 3.03 Å [GaCl₆ octahedron, angles 77 to 103°]", "Pa": "6 Cl at 2.65 Å [PaCl₆ octahedron, angles 85 to 92°]", "Cl": "1 Pa at 2.65 Å, 1 Ga at 3.03 Å and 1 Rb at 3.26 Å"}, "lowest_mixture_of_other_formulas": [{"formula": "PaCl4", "space_group": "I4_1/amd", "share_of_atoms": 0.37, "formation_energy_eV_per_atom": -2.295, "structure_is_from": "the Materials Project"}, {"formula": "Rb2PaCl6", "space_group": "P6_3mc", "share_of_atoms": 0.333, "formation_energy_eV_per_atom": -2.368, "structure_is_by_analogy": true}, {"formula": "RbGaCl4", "space_group": "Pnma", "share_of_atoms": 0.222, "formation_energy_eV_per_atom": -1.806, "structure_is_from": "the Materials Project"}, {"formula": "Ga", "share_of_atoms": 0.074}], "energy_above_that_mixture_meV_per_atom": 93}, "notes_on_the_results": {"notes": ["Through its 6 Cl, Ga shares corners with 6 Pa. Through its 6 Cl, Pa shares corners with 6 Ga. That count leaves out Rb.", "The formation energy is relative to bcc Rb, α-Ga, tetragonal Pa and Cl₂ molecules.", "The magnetic order is undecided, since the lowest states are too close to rank with confidence. The spins lie 7.2 Å or more apart and hardly couple, so they would be paramagnetic at all but the lowest temperatures.", "The band gap is direct, at M. Both edges of the gap belong to the majority spin. The valence bands are as high at Γ, to within 0.01 eV. r²SCAN puts the filled 5f levels of protactinium too high and the empty ones too low, so the real gap may be much wider than r²SCAN's, as it was by 1.5 to 2 eV in our tests of three dioxides."]}, "run_times": {"relaxation_and_ground_state": ["The learned potential PET-MAD, first guess at the structure, which DFT may not use (18 atoms): 10 s on 4 vCPUs (AMD EPYC).", "r²SCAN+rVV10 single point, 4 runs (18 atoms): from 15 s (12 k-points, light settings) to 38 s (18 k-points, spin-polarised) on 4 vCPUs (Intel Xeon), summing to 1.8 min.", "r²SCAN+rVV10 single point, 4 runs (spin-polarised, light settings): from 6 s (18 atoms, 32 k-points) to 42 s (36 atoms, 16 k-points) on 16 vCPUs, summing to 71 s.", "r²SCAN+rVV10 relaxation, 3 runs (18 atoms, spin-polarised): from 10 s to 21 s (both of those: 81 k-points, 2 steps) on 16 vCPUs, summing to 49 s.", "r²SCAN+rVV10 single point with band energies, 3 runs (18 atoms, spin-polarised): from 8 s (12 k-points, bands at 11 k-points) to 37 s (81 k-points, bands at 20 k-points) on 16 vCPUs (Intel Xeon), summing to 73 s.", "r²SCAN+rVV10+SOC single point with band energies, 2 runs (18 atoms, 12 k-points): 19 s (bands at 11 k-points) and 49 s (with a search for the band edges over many further k-points) on 16 vCPUs.", "Together these used 77 vCPU-minutes."]}}